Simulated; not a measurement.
{"formula": "Zr2Se3S", "space_group": "Pmn2_1", "property": "second-order optical susceptibility", "method": {"name": "r²SCAN perturbation theory to third order, for the electrons at low frequency with the ions held, on the structure from r²SCAN+rVV10", "program": "The DFT code, with our own scripts for the figures over directions", "known_error": "In our tests on CdTe, ZnGeP₂, GaAs and ZnO, whose gaps in r²SCAN are under 1.5 eV, the largest entries were 1.2, 1.2, 1.35 and 3.2 times those measured with infrared light (ZnO's by Zu et al., arXiv:2304.14532), and a smaller entry was far rougher."}, "notes": ["The response has local fields but no excitons, and keeps r²SCAN's own gap, which is about 0.8 eV on its k-mesh, though a mesh can miss the band edges.", "d is half of χ⁽²⁾, in Voigt's notation with x, y and z along a, b and c. Symmetry, and Kleinman's at low frequency, gives the entries that aren't listed, and all change sign in the inverted crystal.", "A powder's d is Kurtz and Perry's root mean square over orientations, which ignores phase matching. The largest d is a size, without its sign."], "caution": "The crystal's structure or ground state is in some doubt; see the notes after the results.", "structure": {"cell": {"a": 3.762, "b": 6.513, "c": 12.418}, "sites": [["Zr", "2a", 0, 0.0804, 0], ["Zr", "2a", 0, 0.4146, 0.4987], ["Se", "2a", 0, 0.4163, 0.1253], ["Se", "2a", 0, 0.7491, 0.8703], ["Se", "2a", 0, 0.75, 0.3713], ["S", "2a", 0, 0.0837, 0.6108]], "relaxed_in": "r²SCAN+rVV10", "starting_structure": "a calculated one from the Open Quantum Materials Database"}, "values": {"powder_d_pm_per_V": 12.9, "largest_d_with_pump_and_harmonic_polarised_alike_pm_per_V": 26.1, "light_polarised_for_that_d": "along c", "d_pm_per_V": {"d33": 26.1, "d32": -11.4, "d31": -10.4}, "refractive_indices_for_light_polarised": {"along a": 3.439, "along b": 3.413, "along c": 2.341}, "miller_ratio_pm_per_V": 0.02}, "ground_state": {"method": "r²SCAN+rVV10", "program": "dft", "energy_above_hull_meV_per_atom": 7, "magnetic_order": "none"}, "notes_on_the_results": {"notes": ["Miller's ratio is the powder's d over the cube of the mean linear susceptibility. The run bounds its own numerical error at 0.05 pm/V in an entry of d.", "The remaining notes are on the crystal's structure and ground state.", "At its size, the gap in r²SCAN+rVV10 is typically 20 to 40% too narrow, by our tests, and can be under half the real one."]}, "run_times": {"this_property": ["r²SCAN DFPT Raman tensors and χ⁽²⁾ with their ground state (12 atoms, 48 k-points, 1,020-point k-mesh for the density and further k-points of its own for the field's response): 9.2 min on 16 vCPUs (AMD EPYC)."]}}